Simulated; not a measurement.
{"formula": "Pd5Zn6", "space_group": "Immm", "property": "electric field gradients and quadrupole couplings", "method": {"name": "r²SCAN", "program": "our DFT code", "known_error": "In our tests on 74 crystals, 83 quadrupole couplings of various elements lay typically 10% from the measured ones, and within 25% four times in five, though small ones can be far off."}, "notes": ["The gradients are for atoms at rest. Vzz is the tensor's principal value of largest size. A coupling is the size of eQVzz/h, for the isotope's tabulated quadrupole moment Q (Stone, IAEA, INDC(NDS)-0833, 2021). A site's number counts its element's sites in the structure's order."], "caution": "Some of these results are doubtful; see the notes after them.", "structure": {"cell": {"a": 4.295, "b": 5.849, "c": 12.851}, "sites": [["Pd", "2a", 0, 0, 0], ["Pd", "4i", 0, 0, 0.3272], ["Pd", "4j", 0.5, 0, 0.1612], ["Zn", "4h", 0, 0.229, 0.5], ["Zn", "8l", 0, 0.2614, 0.1608]], "relaxed_in": "r²SCAN", "starting_structure": "a calculated one from the Alexandria database"}, "values": {"sites": {"Pd1": {"Vzz_1e21_V_per_m2": 8.49, "asymmetry": 0.17, "isotope": "105Pd", "quadrupole_coupling_size_MHz": 136, "highest_NQR_line_MHz": 40.4}, "Pd2": {"Vzz_1e21_V_per_m2": -2.58, "asymmetry": 0.03, "isotope": "105Pd", "quadrupole_coupling_size_MHz": 41.2, "highest_NQR_line_MHz": 12.4}, "Pd3": {"Vzz_1e21_V_per_m2": -0.61, "asymmetry": 0.18, "isotope": "105Pd", "quadrupole_coupling_size_MHz": 9.73, "highest_NQR_line_MHz": 2.9}, "Zn1": {"Vzz_1e21_V_per_m2": 5.04, "asymmetry": 0.86, "Vzz_axis": "along a", "isotope": "67Zn", "quadrupole_coupling_size_MHz": 14.9, "highest_NQR_line_MHz": 4.03}, "Zn2": {"Vzz_1e21_V_per_m2": 4.22, "asymmetry": 0.15, "Vzz_axis": "towards a neighbouring Pd", "isotope": "67Zn", "quadrupole_coupling_size_MHz": 12.5, "highest_NQR_line_MHz": 3.72}}}, "ground_state": {"method": "r²SCAN", "program": "our DFT code", "energy_above_hull_meV_per_atom": 37, "magnetic_order": "none"}, "notes_on_the_results": {"notes": ["The gradient at Pd1, Pd2 and Pd3 is what is left of large parts that cancel. In our repeats of gradients over 0.3 × 10²¹ V/m² that passed our other checks, our DFT code's and VASP's sizes differed by over a quarter at 3 of 36 sites of Pd and 12 of 55 of Pt.", "At Pd1, Pd2 and Pd3, a coarser mesh of k-points may change the gradient by up to a quarter, or by 0.04 × 10²¹ V/m² where it is small.", "Where the asymmetry is near 1, Vzz's sign and axis say little."]}, "run_times": {"this_property": ["Our DFT code, r²SCAN single point with electric field gradients (11 atoms, 1,125 k-points): 13 s on 16 vCPUs (AMD EPYC).", "Our DFT code, r²SCAN single point with electric field gradients (11 atoms, 540 k-points): 28 s on 4 vCPUs (AMD EPYC).", "Together these used 5.3 vCPU-minutes."]}}